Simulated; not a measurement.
{"formula": "CsSrCuBr4", "space_group": "P2_1/m", "property": "refractive index and optical absorption", "method": {"name": "r²SCAN+rVV10 by independent particles, moved to HSE06's gap, without excitons, local fields, phonons or spin–orbit coupling", "program": "dft", "known_error": "In our tests on 54 crystals with direct gaps over 1.2 eV, it missed the refractive index measured below the gap by 3% on average, while Abbe numbers were about a quarter too high, and absorption near the edge was often only half the measured."}, "notes": ["The onsets rest on HSE06's gap, which is too narrow in such halides, and leave out excitons, which lower a real edge and so take back part of that error. In our tests on five, that gap lay from 1.5 eV under the measured edge of absorption to 0.3 above it.", "The remaining notes are on the crystal's structure and ground state.", "r²SCAN binds monovalent Cu in halides too weakly against divalent Cu and the metal, by 0.3 to 0.5 eV for each Cu atom in our tests against measurement. So it makes the real CuCl, CuBr and CuI unstable, and halides with less Cu too stable.", "r²SCAN+rVV10 puts Cu's and Ag's filled d levels too high, so such a compound's gap is typically 1 to 2 eV too narrow, and can close."], "values": {"refractive_index_at_long_wavelengths": 1.81, "electronic_permittivity": 3.27, "refractive_index_at_589_nm": 1.84, "refractive_index_at_589_nm_by_polarisation": {"along b": 1.82, "at 39° from a": 1.84, "at 17° from c": 1.86}, "birefringence_at_long_wavelengths": 0.036, "birefringence_at_589_nm": 0.039, "abbe_number": 34, "onset_of_direct_absorption_at_1_per_μm_eV": 4.36, "onset_above_band_gap_eV": 0.3, "onset_of_direct_absorption_at_10_per_μm_eV": 5.48, "direct_absorption_at_589_nm_per_μm": 0, "efficiency_of_an_ideal_solar_cell_0.5_μm_thick_by_direct_absorption_percent": 0.0}, "structure": {"cell": {"a": 6.689, "b": 7.351, "c": 9.829, "beta": 111.9}, "sites": [["Cs", "2e", 0.2447, 0.25, 0.0592], ["Sr", "2e", 0.2287, 0.25, 0.5541], ["Cu", "2e", 0.793, 0.25, 0.6844], ["Br", "2e", 0.5724, 0.25, 0.4259], ["Br", "2e", 0.6148, 0.25, 0.8554], ["Br", "4f", 0.0373, 0.5107, 0.7186]], "relaxed_in": "r²SCAN+rVV10", "starting_structure": "a calculated one from the Alexandria database"}, "ground_state": {"method": "r²SCAN+rVV10", "program": "dft", "energy_above_hull_meV_per_atom": 15, "magnetic_order": "none"}, "notes_on_the_results": {"notes": ["Every transition is moved up by 1.16 eV, which makes the least direct gap 4.13 eV, as in HSE06. The band gap in HSE06 is 4.06 eV, and without phonons nothing is absorbed between the two.", "The transition across r²SCAN+rVV10's least direct gap, at Γ, is weak: its Kane energy 2|p|²/m is 0.38 eV, as a mean over polarisations. That is summed over the 2 transitions within about 0.03 eV of the lowest. The first transition at that point whose mean Kane energy is 1 eV or more lies 1.76 eV higher.", "Some polarisation reaches 1 per μm at 4.23 eV, and at 4.40 eV all of them do, a spread of 0.17 eV. The first polarisation lies along b and the last at 34° from c, 90° apart.", "Up to 11 eV, the mean ε₂, smoothed by 0.1 eV, has peaks of 1.8 at 6.0 eV and 5.9 at 9.2 eV."]}, "run_times": {"this_property": ["HSE06 single point with band energies (14 atoms, 24 k-points, bands at 4 k-points): 31 s on 16 vCPUs (Intel Xeon).", "r²SCAN+rVV10 single point with independent-particle optics (14 atoms, 40 k-points, 154 bands, k·p interpolation between the k-points): 2.0 min on 4 vCPUs (Intel Xeon).", "r²SCAN+rVV10 single point with independent-particle optics (14 atoms, 40 k-points, 1 k-point for the optics, 43 empty bands): 63 s on 4 vCPUs (Intel Xeon).", "Together these used 21 vCPU-minutes."]}}